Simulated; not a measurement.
{"formula": "Rb3PmTb2Se6", "space_group": "C2/m", "property": "band gap", "method": {"name": "HSE06, without phonons or spin–orbit coupling", "program": "our DFT code", "known_error": "In our tests on six semiconductors with 4f electrons in the core, HSE06's gap was narrower than the measured one, mostly an edge of absorption, by 0.35 eV on average and by up to 0.6."}, "notes": ["HSE06's band edges were sought on its k-mesh, at points where the ground state's bands lie at or near their edges, and where its own levels pointed to a narrower gap. So a place that symmetry doesn't fix is usually taken from those bands, and is only rough.", "Real 4f levels can lie within the gap, and absorb light below it.", "Coordinates of k are in the reciprocal axes of the conventional cell.", "The remaining notes are on the crystal's structure and ground state.", "Pm and Tb are calculated as trivalent, with their 4f electrons held in the core, so those moments and levels are left out. Their PAW files are pslibrary's, regenerated with an added f projector that was set by agreement with VASP."], "values": {"band_gap_eV": 2.67, "gap_type": "indirect", "valence_top_at": "Γ", "conduction_bottom_at": "zone-boundary point k = (0, 1, 0)", "least_direct_gap_eV": 3.15, "least_direct_gap_at": "near k = (0, 0.89, 0)"}, "structure": {"cell": {"a": 7.344, "b": 12.72, "c": 8.272, "beta": 107.22}, "sites": [["Rb", "2a", 0, 0, 0], ["Rb", "4g", 0, 0.3347, 0], ["Pm", "2d", 0, 0.5, 0.5], ["Tb", "4h", 0, 0.1668, 0.5], ["Se", "4i", 0.2275, 0, 0.6992], ["Se", "8j", 0.236, 0.3306, 0.6997]], "relaxed_in": "r²SCAN+rVV10", "starting_structure": "a calculated one from the Alexandria database"}, "ground_state": {"method": "r²SCAN+rVV10", "program": "our DFT code", "energy_above_hull_meV_per_atom": 1, "band_gap_eV": 2.2, "magnetic_order_without_4f_moments": "none"}, "run_times": {"this_property": ["Our DFT code, HSE06 single point with band energies (12 atoms, 3×3×3 k-mesh, bands at 6 k-points): 1.9 min on 16 vCPUs (AMD EPYC)."]}}